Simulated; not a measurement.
{"formula": "AgCd2AlTe4", "space_group": "I-42m", "property": "effective masses", "method": {"name": "r²SCAN+rVV10 without spin–orbit coupling or phonons, as the bare bands' conductivity masses, averaged over each edge's carriers at 300 K", "program": "The DFT code and BoltzTraP2 26.3.1", "known_error": "In our tests against HSE06 with spin–orbit coupling, r²SCAN's mean masses were 8% off for the electrons of 12 semiconductors and 13% off for the holes of nine, which were mostly too light."}, "notes": ["A carrier's mass is the harmonic mean over directions.", "The distance to the next band is the least at one k-point, among the states within 0.1 eV of the edge.", "Spin–orbit coupling on its heavy atoms can change the masses markedly.", "The remaining notes are on the crystal's structure and ground state.", "r²SCAN+rVV10 puts Cu's and Ag's filled d levels too high, so such a compound's gap is typically 0.6 to 1.1 eV too narrow, and can close.", "With spin–orbit coupling a gap in r²SCAN+rVV10 is usually too narrow, so it needn't be nearer the real one than the gap without."], "values": {"electron_mass_mₑ": 0.13, "electron_masses_by_direction_mₑ": {"in the ab plane": 0.13, "along c": 0.13}, "electron_density_of_states_mass_mₑ": 0.12, "effective_density_of_conduction_states_at_300_K_per_cm3": 1.1e+18, "conduction_bottom_at": "Γ", "distance_to_the_next_conduction_band_eV": 1.08, "hole_mass_mₑ": 0.7, "hole_masses_by_direction_mₑ": {"in the ab plane": 0.76, "along c": 0.6}, "hole_density_of_states_mass_mₑ": 1.0, "effective_density_of_valence_states_at_300_K_per_cm3": 2.5e+19, "valence_top_at": "Γ", "distance_to_the_next_valence_band_eV": 0.04}, "structure": {"cell": {"a": 6.431, "c": 12.524}, "sites": [["Ag", "2a", 0, 0, 0], ["Cd", "4d", 0, 0.5, 0.25], ["Al", "2b", 0, 0, 0.5], ["Te", "8i", 0.239, 0.239, 0.3825]], "relaxed_in": "r²SCAN+rVV10", "starting_structure": "a calculated one, made by putting other elements into a structure from the Materials Project or the Crystallography Open Database and relaxing it with the learned potential PET-OMat"}, "ground_state": {"method": "r²SCAN+rVV10", "program": "dft", "energy_above_hull_meV_per_atom": 1, "magnetic_order": "none"}, "run_times": {"this_property": ["r²SCAN+rVV10 single point with band energies (8 atoms, 32 k-points, bands at 27 k-points): 18 s on 4 vCPUs (AMD EPYC).", "r²SCAN+rVV10 single point with band energies, 5 runs (8 atoms, 32 k-points): from 16 s (bands at 112 k-points) to 48 s (bands at 320 k-points) on 16 vCPUs (AMD EPYC), summing to 2.9 min.", "BoltzTraP2, band interpolation and Boltzmann transport (8 atoms, 4 bands, 609 irreducible k-points): 9 s on 4 vCPUs (Intel Xeon).", "Together these used 47 vCPU-minutes."]}}